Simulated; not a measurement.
{"formula": "IrSe2", "space_group": "Pnma", "property": "relaxed structure and ground state", "method": {"name": "BLYP", "program": "dft", "in_general": "The crystal is relaxed with density functional theory in a plane-wave PAW code, using BLYP, a GGA functional, with spin. DFT starts from a learned potential's guess (PET-MAD or PET-OMat) where that lies near the starting structure, and from the starting structure too where the guess goes far. A few collinear magnetic orders are tried wherever a moment survives, and the relaxation keeps the starting symmetry unless such an order lowers it. All this is at 0 K, for perfectly ordered crystals, without zero-point energy, spin–orbit coupling, a Hubbard U or long-range dispersion forces."}, "values": {"volume_Å3_per_atom": 21.58, "density_g_per_cm3": 8.98, "formation_energy_eV_per_atom": -0.286, "band_gap_eV": 0.0, "magnetic_order": "none"}, "structure": {"cell": {"a": 21.772, "b": 3.863, "c": 6.157}, "sites": [["Ir", "4c", 0.0759, 0.25, 0.071], ["Ir", "4c", 0.3053, 0.25, 0.0583], ["Se", "4c", 0.1224, 0.25, 0.4502], ["Se", "4c", 0.2608, 0.25, 0.6852], ["Se", "4c", 0.3622, 0.25, 0.4281], ["Se", "4c", 0.4912, 0.25, 0.7198]], "relaxed_in": "BLYP", "starting_structure": "a measured one from the Crystallography Open Database", "before_relaxation": {"space_group": "Pnma", "cell": {"a": 20.94, "b": 3.74, "c": 5.93}, "sites": [["Ir", "4c", 0.076, 0.25, 0.073], ["Ir", "4c", 0.304, 0.25, 0.058], ["Se", "4c", 0.121, 0.25, 0.455], ["Se", "4c", 0.263, 0.25, 0.676], ["Se", "4c", 0.363, 0.25, 0.426], ["Se", "4c", 0.493, 0.25, 0.73]]}}, "measured": ["Measured at an unlisted temperature: a = 20.940 Å, b = 3.740 Å and c = 5.930 Å (Wyckoff, Crystal Structures, volume 1, 1963; COD 9009096). The relaxed volume is 11.5% larger. In the measured cell, the relaxed fractional coordinates put every atom within 0.08 Å of its measured place."], "notes_on_the_results": {"notes": ["Relaxed IrSe₂: space group Pnma, 24 atoms in the primitive cell, 21.58 Å³ per atom, 8.98 g/cm³", "Neighbours: Ir1 has 6 Se at 2.51 to 2.59 Å [IrSe₆ octahedron, angles 81 to 100°]. Ir2 has 6 Se at 2.49 to 2.59 Å [IrSe₆ octahedron, angles 82 to 99°]. Se1 has 3 Ir (1 at 2.55 and 2 at 2.58 Å). Se2 has 3 Ir (1 at 2.49 and 2 at 2.53 Å) and 1 Se at 2.72 Å. Se3 has 3 Ir (2 at 2.51 and 1 at 2.59 Å) and 1 Se at 2.72 Å. Se4 has 3 Ir (1 at 2.57 and 2 at 2.59 Å). The shortest Ir–Ir distance is 3.86 Å.", "Formation energy: −0.286 eV per atom, from fcc Ir (space group Fm-3m) and trigonal Se (space group P3_121).", "Magnetism: no moments. No lower state came from starting with parallel spins.", "Band gap (BLYP): none, as the valence and conduction bands overlap, by at least 0.08 eV. The density of states at the Fermi level, averaged over about 0.1 eV, is 0.15 per eV per atom."]}, "run_times": {"this_calculation": ["BLYP single point, 2 runs (24 atoms): 46 s (60 k-points, light settings) and 56 s (20 k-points, spin-polarised) on 4 vCPUs (AMD EPYC).", "BLYP single point, 3 runs (24 atoms): from 12 s (60 k-points, spin-polarised, light settings) to 17 s (176 k-points) on 16 vCPUs (AMD EPYC), summing to 42 s.", "BLYP relaxation, 2 runs (24 atoms): 18 s (80 k-points, 5 steps) and 21 s (40 k-points, 8 steps) on 16 vCPUs (AMD EPYC).", "BLYP single point with band energies, 2 runs (24 atoms, 80 k-points): 14 s (bands at 18 k-points) and 28 s (bands at 112 k-points) on 16 vCPUs (AMD EPYC).", "Together these used 40 vCPU-minutes."]}}